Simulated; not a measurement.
{"formula": "YbPd2Al3", "space_group": "P6/mmm", "property": "barrier to an atom's migration", "of": {"atom": "Al", "mechanism": "interstitial", "path": "the easiest that leads in all three directions"}, "method": {"name": "r²SCAN in a supercell, on paths from nudged elastic bands in the learned potential PET-OMat", "program": "The DFT code, with UPET 0.3.1 and ASE 3.30 for the paths", "known_error": ""}, "notes": ["The barrier is the least energy, above the lowest form of one isolated interstitial, at which the hops that were found join into one network in three directions. The energy to make the interstitial, its binding to other defects, and zero-point motion are left out.", "The supercell has 72 atoms and repeats every 10.2 Å, with the crystal's lattice held. The interstitial is neutral, since the crystal is a metal.", "The potential's own figures, the hops' lengths and the size corrections come from structures that the learned potential PET-OMat relaxed and DFT didn't. The potential was trained on PBE.", "Each energy has its own size correction, for the strain between the defect and its periodic copies, which the potential finds in a cell of 288 atoms.", "An element's sites are numbered in the order in which the structure lists them.", "The search follows a limited number of forms and hops, and can miss a lower path.", "Fixed settings of the search for hops, unless a run says otherwise: BFGS relaxes the defect's forms to 0.015 eV/Å or for 150 steps, whichever comes first. Each hop is first relaxed halfway along, in up to 5 of the roomiest ways past the atoms in between. Only hops that may bear on a barrier, and a few more, get a band, by one of those ways. Another way gets one only if its middle lies below that band's top, so a lower way can be missed. A band starts with 5 to 9 images between its ends, and has springs of 1 eV/Å² and the improved tangent. FIRE moves it to 0.3 eV/Å or for 25 steps, and then, with its top image climbing and looser limits for the others, to 0.04 eV/Å or for 80 steps. A band that passes a resting place is split there. A top image that hasn't settled is then moved on its own, by BFGS. A hop is given up if its ends relax to other places, if over 0.12 eV/Å is left on its top image, or if an atom jumps over 2.2 Å between images. In a larger cell BFGS relaxes each form and saddle to 0.01 eV/Å or for 110 steps, with a saddle kept from moving along its unstable mode, or along its band if none is found. It counts as lost there if its fastest atom's distance to one of its 4 nearest neighbours changes by over 0.3 Å. Any band still running 120 minutes into the search is stopped, and so is any relaxation at 180 minutes.", "Fixed settings of the denser bands in PET-OMat: up to 12 hops that still have no saddle, and may decide the easiest path or the barrier that was asked for, get such bands from two starts, and keep the lower. Those have 7 to 35 images between their ends, whatever number the run has set, and springs of 5 eV/Å². FIRE moves them whole for up to 250 steps, and only then do their top images climb, by BFGS. They are given up 220 minutes into the search, and in this potential the search's other two limits on time are 180 minutes longer than usual.", "Fixed settings of DFT's correction of a hop: it takes up to 10 quasi-Newton steps, which start from the potential's force constants and move no atom over 0.2 Å. They end once the next is predicted to change the energy by under 0.02 eV, or 0.06 after the last that is allowed, and that change is added. A saddle whose first forces reach 0.15 eV/Å (rms) is also tested by a step off it, if any step is left.", "The values leave out spin–orbit coupling.", "The remaining notes are on the crystal's structure and ground state.", "r²SCAN binds trivalent Yb too weakly, by about 0.6 eV for each Yb atom beyond its usual error, and divalent YbCl₂ by 0.4, in our tests against measurement. It also puts Yb's filled 4f levels too high, which narrows the gap of a compound of divalent Yb or closes it."], "caution": "Some of these results are doubtful; see the notes after them.", "structure": {"cell": {"a": 9.295, "c": 4.237}, "sites": [["Yb", "1a", 0, 0, 0], ["Yb", "2d", "1/3", "2/3", 0.5], ["Pd", "6l", 0.184, 0.368, 0], ["Al", "3f", 0.5, 0, 0], ["Al", "6k", 0.3042, 0, 0.5]], "relaxed_in": "r²SCAN", "starting_structure": "a measured one from the Crystallography Open Database"}, "values": {"barrier_in_all_three_directions_eV": 1.13, "hops_calculated_in_DFT": [{"between": "form A and form E", "atoms_move_by_Å": [2.99, 2.03, 1.23], "saddle_above_the_lowest_form_eV": 1.13}, {"between": "form C and form E", "atoms_move_by_Å": [2.82, 2.02, 1.22], "saddle_above_the_lowest_form_eV": 1.14}, {"between": "form C and form E", "atoms_move_by_Å": [2.03, 2.02, 1.22], "saddle_above_the_lowest_form_eV": 1.15}, {"between": "form A and form E", "atoms_move_by_Å": [2.99, 2.02, 1.22], "saddle_above_the_lowest_form_eV": 1.15}], "neighbours_of_the_atom_that_moves_farthest": {"at_the_limiting_saddle": "3 Al at 2.47 to 2.61 Å and 4 Pd at 2.61 to 2.68 Å", "nearest_other_atom_there": "Yb at 2.94 Å"}, "size_correction_in_the_barrier_eV": -0.03, "by_the_learned_potential_alone": {"barrier_in_all_three_directions_eV": 0.95, "energies_along_the_limiting_hop_without_size_correction_eV": [0.0, 0.23, 0.37, 0.56, 0.98, 0.84, 0.69], "limiting_hop_bows_by_Å": 0.5}}, "ground_state": {"method": "r²SCAN", "program": "dft", "energy_above_hull_meV_per_atom": 0, "magnetic_order": "antiferromagnetic", "kind_of_order_is_decided_in_this_method": false}, "notes_on_the_results": {"notes": ["As the potential relaxes it, without DFT, the interstitial can rest in several forms. Form A is at (0.00, 0.00, 0.26), with 2 Yb at 2.87 to 3.14 Å, 6 Al at 2.95 to 3.00 Å and 6 Pd at 3.07 Å (1 atom of Yb has moved 1.8 Å). Form B, which is 0.19 eV higher, is at (0.33, 0.67, 0.00), with 3 Pd at 2.42 Å, 2 Yb at 2.75 Å and 3 Al at 2.76 Å. Form C, which is 0.38 eV higher, is at (0.05, 0.11, 0.50), with 4 Al at 2.57 to 2.91 Å, 4 Pd at 2.80 to 3.23 Å and 2 Yb at 2.84 Å. Form D, which is 0.55 eV higher, is at (0.16, 0.32, 0.00), with 3 Pd at 2.40 to 2.68 Å, 6 Al at 2.63 to 2.78 Å and 1 Yb at 2.88 Å (1 atom of Pd has moved 2.0 Å). Form E, which is 0.66 eV higher, is a pair of Al atoms 2.45 Å apart, in place of one on a site of Al1.", "The path also needs 1 other kind of hop, with a lower saddle, which this calculation left to the potential. As the potential relaxes it, form C has equivalent places 0.6 Å apart, which the search counts as one. No saddle was sought for the step between them, so if the path needs that step, the barrier may be higher.", "The supercell's net moment is 0.3 μB with the interstitial at rest, and 0.0 at the saddle. Each was started from one pattern of spins, and other states of the spins or orbitals, which weren't searched, could shift the barrier.", "On the potential's interstitial and saddle, r²SCAN found forces of 0.09 eV/Å (rms). Relaxing them in r²SCAN moved atoms by up to 0.11 Å. That took 1 step for the interstitial and 1 step for the saddle.", "Of 28 candidate hops, the potential has a finished band for 16. The search dropped 2 of the 28 beforehand, for lying over about 5 eV halfway or for sliding to another resting place. With no correction for the cell's size, it has the limiting hop's top at 0.98 eV. The lowest hop that this calculation left to the potential is one from form A to form A, of 2.02 Å along c, with its top at 0.38 eV. Those with no finished band include one from form C to form C, of 0.87 Å along ⟨2 −1 0⟩, whose roughly relaxed middle lies at 0.40 eV.", "The easiest path takes 1.13 eV, by a calculation that rests partly on structures which only the potential relaxed.", "PET-OMat takes no spins as input, and learned mostly from parallel ones. PET-OMat learned Yb at one fixed valence.", "In the supercell the potential has 0.95 eV for the saddle that limits its own easiest path, and on the same structures, with no atom moved, a second potential, MACE-MPA-0, has 0.95 eV.", "The remaining notes are on the crystal's structure and ground state.", "The magnetic order is undecided, since the lowest states are too close to rank with confidence. DFT often gives a metal weak moments that the real one lacks, so this one's may not be real.", "Spin–orbit coupling takes the ground state's density of states at the Fermi level from 1.04 to 1.70 per eV per atom. So large a change may come from a sharp peak, and is then unreliable.", "Spin–orbit coupling takes the ground state's largest spin moment from 0.29 to 0.20 μB."]}, "run_times": {"this_property": ["The learned potential PET-OMat, relaxations and nudged elastic bands for an interstitial's hops, then single points of the smaller cell in MACE-MPA-0 (73 atoms, at least 16 paths, minima and saddles relaxed again with 289 atoms): 2.4 h on 16 vCPUs (AMD EPYC).", "The learned potential PET-OMat, finite-difference Hessian to precondition DFT's steps, 5 runs (73 atoms): 48 to 64 s each on 4 vCPUs, summing to 4.5 min.", "r²SCAN single point, 10 runs (73 atoms, 48 k-points, spin-polarised): 9.8 to 20 min each on 16 vCPUs (AMD EPYC), summing to 2.3 h.", "Together these used 75 vCPU-hours."]}}